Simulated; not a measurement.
{"series": "H (between the sites) paired with another guest in Rh", "what_changes": "the other guest", "about": "These values are gathered from the members' own records, and the series may have further members that aren't given here. A pair of members is compared in the methods that have both. The methods disagree on it if two put it in opposite orders, each by more than any stated margin, and it's otherwise too close to tell if one is within that margin. Signs are counted likewise. A percentage is null where the mean size is within the margin. Agreement between methods doesn't show that they're right.", "quantities": [{"quantity": "the greatest binding energy among the forms calculated, positive where the two attract, in eV", "methods_and_checks": ["Plane-wave PAW DFT in VASP 6.6.1, at 0 K and with no zero-point energy, in one periodic supercell of the ideal crystal. The learned potential PET-MAD proposed starts, and r²SCAN relaxed them. PBEsol and RPBE are single points on those structures, scaled to each one's own volume, and might themselves prefer others. All three share r²SCAN's corrections for a denser k-mesh and for elastic images. Against five measured pairs of substitutional metals in Cu and Ag, r²SCAN's mean error is 0.03 eV (29%), and it missed our mark on their differences, so close members may be out of order. It binds six measured pairs with interstitial guests in Nb and Ta 8 to 80% too weakly, which met our mark for two interstitials, and missed it for an interstitial with a substitutional guest. Compounds haven't been checked. In three tests in Al and Cu, a larger cell moved r²SCAN's values by 0.001 to 0.08 eV (2 to 60%)."], "members": [{"member": "Al (in place of Rh)", "note": "r²SCAN's are 3.30 Å apart.", "r²SCAN": 0.051, "PBEsol": 0.052, "RPBE": 0.049}, {"member": "C (between the sites)", "note": "r²SCAN's are 4.67 Å apart.", "r²SCAN": -0.014, "PBEsol": -0.015, "RPBE": -0.011}, {"member": "N (between the sites)", "note": "r²SCAN's are 4.66 Å apart.", "r²SCAN": -0.016, "PBEsol": -0.016, "RPBE": -0.012}, {"member": "O (between the sites)", "note": "r²SCAN's are 4.12 Å apart.", "r²SCAN": 0.008, "PBEsol": 0.008, "RPBE": 0.009}, {"member": "Ti (in place of Rh)", "note": "r²SCAN's are 3.31 Å apart.", "r²SCAN": 0.043, "PBEsol": 0.045, "RPBE": 0.042}], "agreement": {"margin": 0.02, "all methods": {"on_each_member's_sign": {"agree": 2, "disagree": 0, "too_close_to_tell": 3}, "on_each_pair's_order": {"agree": 7, "disagree": 0, "too_close_to_tell": 3}}, "PBEsol against r²SCAN": {"on_each_member's_sign": {"agree": 2, "disagree": 0, "too_close_to_tell": 3}, "on_each_pair's_order": {"agree": 8, "disagree": 0, "too_close_to_tell": 2}, "mean_difference": 0.0004, "mean_absolute_difference_as_percent_of_the_mean_size": 3.0, "mean_absolute_difference_in_changes_between_members_as_percent_of_their_mean_size": 3.7}, "RPBE against r²SCAN": {"on_each_member's_sign": {"agree": 2, "disagree": 0, "too_close_to_tell": 3}, "on_each_pair's_order": {"agree": 7, "disagree": 0, "too_close_to_tell": 3}, "mean_difference": 0.001, "mean_absolute_difference_as_percent_of_the_mean_size": 8.3, "mean_absolute_difference_in_changes_between_members_as_percent_of_their_mean_size": 8.4}}}, {"quantity": "the binding energy of the closest form calculated (r²SCAN's lowest of any within 0.15 Å of the least distance), positive where the two attract, in eV", "methods_and_checks": ["Plane-wave PAW DFT in VASP 6.6.1, at 0 K and with no zero-point energy, in one periodic supercell of the ideal crystal. The learned potential PET-MAD proposed starts, and r²SCAN relaxed them. PBEsol and RPBE are single points on those structures, scaled to each one's own volume, and might themselves prefer others. All three share r²SCAN's corrections for a denser k-mesh and for elastic images. Against five measured pairs of substitutional metals in Cu and Ag, r²SCAN's mean error is 0.03 eV (29%), and it missed our mark on their differences, so close members may be out of order. It binds six measured pairs with interstitial guests in Nb and Ta 8 to 80% too weakly, which met our mark for two interstitials, and missed it for an interstitial with a substitutional guest. Compounds haven't been checked. In three tests in Al and Cu, a larger cell moved r²SCAN's values by 0.001 to 0.08 eV (2 to 60%)."], "members": [{"member": "Al (in place of Rh)", "note": "r²SCAN's are 2.12 Å apart.", "r²SCAN": -0.119, "PBEsol": -0.115, "RPBE": -0.114}, {"member": "C (between the sites)", "note": "r²SCAN's are 2.77 Å apart.", "r²SCAN": -0.021, "PBEsol": -0.023, "RPBE": -0.02}, {"member": "N (between the sites)", "note": "r²SCAN's are 2.80 Å apart.", "r²SCAN": -0.032, "PBEsol": -0.036, "RPBE": -0.031}, {"member": "O (between the sites)", "note": "r²SCAN's are 2.20 Å apart.", "r²SCAN": -0.087, "PBEsol": -0.137, "RPBE": -0.086}, {"member": "Ti (in place of Rh)", "note": "r²SCAN's are 1.90 Å apart.", "r²SCAN": -0.204, "PBEsol": -0.314, "RPBE": -0.22}], "agreement": {"margin": 0.02, "all methods": {"on_each_member's_sign": {"agree": 4, "disagree": 0, "too_close_to_tell": 1}, "on_each_pair's_order": {"agree": 8, "disagree": 1, "too_close_to_tell": 1}}, "PBEsol against r²SCAN": {"on_each_member's_sign": {"agree": 5, "disagree": 0}, "on_each_pair's_order": {"agree": 8, "disagree": 1, "too_close_to_tell": 1}, "mean_difference": -0.0324, "mean_absolute_difference_as_percent_of_the_mean_size": 36.7, "mean_absolute_difference_in_changes_between_members_as_percent_of_their_mean_size": 60.9}, "RPBE against r²SCAN": {"on_each_member's_sign": {"agree": 4, "disagree": 0, "too_close_to_tell": 1}, "on_each_pair's_order": {"agree": 9, "disagree": 0, "too_close_to_tell": 1}, "mean_difference": -0.0016, "mean_absolute_difference_as_percent_of_the_mean_size": 5.2, "mean_absolute_difference_in_changes_between_members_as_percent_of_their_mean_size": 9.3}}}]}